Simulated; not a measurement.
{"material": "amorphous As₃₈Se₆₂", "family": "selector and phase-change alloys", "design": {"base": "Se", "second": "As", "second_percent": 38, "third": null, "third_percent": 0, "fourth": null, "fourth_percent": 0}, "nominal_atomic_percent": {"As": 38.0, "Se": 62.0}, "method": "One cell of this glass, which learned potentials quenched from the melt and DFT then relaxed. One cell's values scatter about the glass's. The melts were cooled under a load, which was chosen to bring six trial glasses near their measured densities. So fast a quench leaves more disorder than a real glass has, and the composition may really crystallise or unmix. VASP then calculated the cells in r²SCAN+rVV10 at one k-point, without spin. A learned potential proposes how the ions follow a strain or a field, and directions in which it slides are pinned. That can leave one cell's modulus a fifth too high. The moduli are Voigt's averages, an upper bound. Neighbours are counted within 0.4 Å of the sum of their covalent radii but not across four-membered rings, and their means are over the atoms. The mean bond length averages each kind of bond's median. The formation energy is from the elements' crystals and molecules, with no correction. The electrons' responses are plain r²SCAN's. The spectrum is of independent electrons on a finer mesh, with the empty bands raised by HSE06's shift. Tauc's line is fitted where α is 100,000 to 400,000 per cm. The index is at 1550 nm, from that spectrum alone. The index leaves out the defects' absorption, below the Tauc gap or under 0.25 eV in r²SCAN. A nearly gapless cell's index can be a fifth from the others'.", "check_against_measurements": {"summary": "Against measurements on chalcogenide films and glasses, this method's mean error, and its root-mean-square error in a change, were: density 3% low and 4% (32 cases, and 1 with no value); Young's modulus 14% low and 20% (32 cases); index 7% high and 11% (18 cases); dielectric constant κ 4% high and 24% (8 cases, and 2 with no value); Tauc gap 22% low and 29% (27 cases). Over amorphous materials of all sorts, they were 1% high and 2% for 50 bond lengths, and 1% high and 13% for 53 coordination numbers. Between like materials the Tauc gap did no better than predicting no change. There were too few cases to judge dielectric constant κ. No formation energy or thermal conductivity was compared.", "properties": {"density": {"bar": "met", "least_change_taken_as_resolved": "10%"}, "Young's modulus": {"bar": "missed, with an error in a change of 20%, against a bar of 13% and 44% for predicting no change", "least_change_taken_as_resolved": "22%"}, "refractive index": {"bar": "missed, with an error in a change of 11%, against a bar of 3.5% and 22% for predicting no change", "least_change_taken_as_resolved": "13%"}, "mean bond length": {"bar": "missed, with an error in a change of 2.7% among films, against a bar of 2% and 22% for predicting no change", "least_change_taken_as_resolved": "4%"}, "mean coordination number": {"bar": "missed, with an error in a change of 13% (15% among films), against a bar of 10% and 69% for predicting no change", "least_change_taken_as_resolved": "17%"}}, "failed": {"Tauc gap, between like materials": "an error in a change of 29%, against a bar of 9% and 24% for predicting no change"}}, "atoms_in_the_cell": {"As": 38, "Se": 62}, "density_g_per_cm3": 4.439, "youngs_modulus_gpa": 14.437, "mean_coordination": 2.38, "mean_bond_length_angstrom": 2.43, "formation_energy_ev_per_atom": -0.027, "static_dielectric_constant": 11.216, "refractive_index": 2.879, "tauc_gap_ev": 1.535, "bulk_modulus_gpa": 13.817, "shear_modulus_gpa": 5.445, "electronic_dielectric_constant": 7.869, "hse06_gap_between_levels_at_gamma_ev": 1.692, "failures": [], "structure_from_the_learned_potential": {"cubic_cell_side_angstrom": 14.31, "positions_angstrom": {"As": [[13.094, 12.708, 9.954], [13.119, 6.032, 12.003], [5.704, 4.993, 3.099], [0.511, 7.222, 9.517], [0.002, 1.551, 10.294], [9.022, 2.032, 10.208], [10.4, 3.965, 5.959], [1.649, 11.99, 3.387], [4.289, 10.436, 9.409], [5.436, 13.207, 10.542], [2.334, 5.053, 12.667], [8.085, 12.409, 12.708], [9.552, 0.234, 7.094], [10.366, 7.575, 6.199], [1.476, 2.28, 6.997], [13.858, 11.131, 6.541], [12.661, 0.921, 5.152], [5.136, 0.282, 0.38], [7.754, 13.053, 6.334], [1.136, 2.749, 0.538], [11.158, 10.555, 1.707], [7.166, 7.377, 5.191], [12.195, 1.03, 1.896], [10.612, 9.711, 12.46], [2.979, 14.172, 3.099], [10.433, 11.373, 5.104], [8.847, 9.072, 9.373], [4.636, 5.865, 7.314], [12.44, 2.724, 13.072], [8.804, 4.099, 2.903], [4.333, 10.607, 1.389], [13.784, 9.479, 13.628], [4.086, 7.713, 10.125], [7.567, 10.273, 2.826], [7.094, 6.235, 10.888], [8.953, 1.546, 13.787], [4.836, 0.562, 7.418], [5.51, 3.868, 13.101]], "Se": [[10.715, 1.341, 3.779], [13.14, 0.383, 8.539], [12.387, 11.341, 13.012], [2.221, 1.868, 9.234], [4.144, 5.331, 9.715], [5.809, 8.081, 11.792], [6.005, 8.886, 1.479], [4.936, 6.873, 4.41], [5.435, 2.351, 9.038], [6.015, 2.572, 0.814], [0.549, 5.075, 14.301], [6.96, 9.785, 5.114], [0.501, 4.935, 4.85], [11.201, 4.515, 12.007], [11.008, 0.806, 12.668], [7.192, 3.956, 4.724], [2.966, 9.269, 14.207], [7.436, 1.392, 11.89], [7.646, 5.033, 12.914], [10.687, 5.246, 3.919], [7.572, 3.219, 8.659], [1.315, 10.968, 14.047], [12.184, 11.871, 3.547], [6.69, 7.123, 7.576], [9.629, 8.961, 2.77], [2.434, 2.603, 12.809], [0.145, 4.949, 10.331], [10.063, 10.888, 10.469], [5.708, 11.952, 12.619], [12.551, 2.986, 6.441], [11.206, 12.801, 6.977], [1.973, 8.13, 11.276], [7.62, 6.012, 2.016], [14.179, 1.344, 3.251], [6.548, 0.748, 5.782], [14.263, 8.754, 6.083], [0.275, 13.821, 11.53], [3.542, 1.835, 5.84], [2.751, 3.218, 2.346], [10.945, 5.68, 7.565], [1.475, 12.432, 5.763], [6.369, 11.571, 9.018], [2.955, 7.737, 7.217], [12.664, 7.859, 10.429], [1.55, 4.733, 6.95], [2.119, 5.301, 3.191], [9.349, 7.213, 10.848], [5.356, 13.763, 2.627], [8.759, 12.862, 4.168], [11.813, 3.271, 1.036], [3.182, 12.523, 9.972], [8.898, 14.103, 9.354], [10.76, 9.193, 7.895], [12.336, 8.206, 4.875], [2.642, 0.109, 0.72], [3.911, 9.868, 7.096], [3.302, 10.244, 3.533], [0.293, 11.09, 8.856], [12.826, 8.853, 1.475], [8.307, 13.74, 0.462], [8.624, 10.304, 13.732], [4.209, 5.626, 14.132]]}}, "structure_relaxed_by_dft": {"cubic_cell_side_angstrom": 14.255, "positions_angstrom": {"As": [[13.367, 12.543, 9.765], [12.921, 6.115, 11.905], [5.556, 4.906, 2.992], [0.678, 7.057, 9.568], [0.088, 1.405, 10.045], [9.0, 2.146, 10.303], [10.257, 3.859, 5.899], [1.692, 11.853, 3.401], [5.207, 10.602, 9.484], [4.868, 13.297, 11.247], [2.318, 4.972, 12.53], [8.149, 12.334, 12.704], [9.417, 0.17, 7.132], [10.227, 7.406, 6.147], [1.505, 2.563, 6.939], [13.779, 10.854, 6.525], [12.306, 0.675, 5.054], [5.013, 0.252, 0.376], [7.529, 12.844, 6.697], [1.055, 2.738, 0.497], [11.193, 10.499, 1.71], [7.098, 7.326, 4.975], [12.224, 1.162, 1.741], [10.694, 9.66, 12.27], [3.018, 14.074, 3.231], [10.248, 11.281, 5.132], [8.693, 9.088, 9.304], [4.326, 6.41, 7.094], [12.316, 2.821, 12.908], [8.7, 3.941, 2.788], [4.347, 10.556, 1.43], [13.834, 9.416, 13.602], [3.993, 8.035, 10.329], [7.681, 10.253, 2.704], [6.991, 6.173, 10.855], [8.779, 1.531, 13.722], [4.431, 0.664, 7.492], [5.459, 3.785, 13.045]], "Se": [[10.534, 1.159, 3.46], [13.857, 0.037, 8.13], [12.468, 11.25, 12.856], [2.212, 2.411, 9.259], [3.946, 5.802, 9.479], [5.83, 7.998, 11.921], [6.142, 8.937, 1.332], [4.856, 6.916, 4.195], [5.389, 2.267, 9.134], [5.984, 2.501, 0.821], [0.501, 5.067, 14.127], [7.01, 9.737, 4.965], [0.211, 5.002, 4.658], [11.028, 4.575, 11.822], [10.909, 0.86, 12.656], [7.048, 3.767, 4.573], [3.02, 9.13, 14.216], [7.327, 1.203, 11.783], [7.65, 4.857, 12.795], [10.573, 5.103, 3.848], [7.554, 2.789, 8.432], [1.439, 10.893, 14.0], [12.037, 11.83, 3.604], [6.606, 7.075, 7.369], [9.656, 8.835, 2.639], [2.431, 2.483, 12.785], [0.11, 4.855, 10.439], [9.991, 10.903, 10.361], [5.844, 11.645, 12.75], [12.263, 2.683, 6.462], [10.967, 12.531, 7.096], [1.869, 7.955, 11.544], [7.494, 5.86, 1.895], [13.994, 1.286, 3.386], [6.082, 0.296, 5.815], [14.173, 8.512, 5.954], [0.598, 13.692, 11.361], [3.684, 2.406, 5.948], [2.601, 3.236, 2.345], [10.951, 5.555, 7.486], [1.461, 12.155, 5.792], [6.356, 12.795, 9.364], [3.085, 8.621, 7.214], [12.72, 7.811, 10.129], [1.218, 4.972, 6.776], [1.925, 5.337, 3.1], [9.202, 7.21, 10.753], [5.374, 13.675, 2.602], [8.545, 12.898, 4.478], [11.791, 3.421, 0.941], [3.252, 11.731, 10.406], [10.026, 0.126, 9.468], [10.588, 9.064, 7.824], [12.16, 8.146, 4.818], [2.566, 0.133, 0.867], [4.576, 10.398, 7.153], [3.389, 10.149, 3.607], [0.388, 10.685, 8.793], [12.904, 8.824, 1.531], [8.295, 13.662, 0.529], [8.802, 10.214, 13.679], [4.198, 5.553, 14.07]]}}, "run_times": ["melt and quench on a learned NEP in LAMMPS, and an anneal on PET-MAD-S 1.6, 6 runs (100 atoms): 657 to 1,009 s each on 4 vCPUs (AMD EPYC, Intel Xeon).", "r²SCAN+rVV10 relaxation in VASP, 6 runs (100 atoms): 292 to 2,862 s each on 16 vCPUs (AMD EPYC, Intel Xeon).", "r²SCAN response to a field in VASP, 3 runs (100 atoms): 1,009 to 1,067 s each on 16 vCPUs (Intel Xeon).", "r²SCAN+rVV10 force constants in VASP, 3 runs (100 atoms): 443 to 638 s each on 16 vCPUs (AMD EPYC, Intel Xeon).", "r²SCAN+rVV10 elastic constants in VASP, 6 runs (100 atoms): 639 to 935 s each on 16 vCPUs (AMD EPYC, Intel Xeon).", "HSE06 levels in VASP, 4 runs (100 atoms): 150 to 204 s each on 16 vCPUs (Intel Xeon).", "r²SCAN optical spectrum in VASP, 4 runs (100 atoms): 371 to 1,327 s each on 16 vCPUs (AMD EPYC, Intel Xeon).", "r²SCAN response to a field in VASP, with no result: 55 s on 16 vCPUs (Intel Xeon)."]}